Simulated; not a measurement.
{"formula": "BaSrOTe", "space_group": "P4/nmm", "property": "electric field gradients and quadrupole couplings", "method": {"name": "r²SCAN+rVV10", "program": "dft", "known_error": "In our tests on 74 crystals, 83 quadrupole couplings of various elements lay typically 10% from the measured ones, and within 25% four times in five, though small ones can be far off."}, "notes": ["The gradients are for atoms at rest. Vzz is the tensor's principal value of largest size. A coupling is the size of eQVzz/h, for the isotope's tabulated quadrupole moment Q (Stone, IAEA, INDC(NDS)-0833, 2021).", "Spin–orbit coupling is left out, which can move the gradients at and beside Te. In our tests it moved some heavy elements' by next to nothing, and Bi's in Bi₂Se₃ by over half.", "The remaining notes are on the crystal's structure and ground state.", "The gap in r²SCAN+rVV10 is typically 20 to 30% too narrow, by our tests.", "With spin–orbit coupling a gap in r²SCAN+rVV10 is usually too narrow, so it needn't be nearer the real one than the gap without."], "values": {"sites": {"Ba": {"Vzz_1e21_V_per_m2": -9.31, "asymmetry": 0.0, "isotope": "137Ba", "quadrupole_coupling_size_MHz": 53.1, "highest_NQR_line_MHz": 26.6}, "Sr": {"Vzz_1e21_V_per_m2": 10.3, "asymmetry": 0.0, "isotope": "87Sr", "quadrupole_coupling_size_MHz": 75.7, "highest_NQR_line_MHz": 12.6}, "O": {"Vzz_1e21_V_per_m2": -2.01, "asymmetry": 0.0, "Vzz_axis": "along c (towards a neighbouring Ba)", "isotope": "17O", "quadrupole_coupling_size_MHz": 1.25, "highest_NQR_line_MHz": 0.374}, "Te": {"Vzz_1e21_V_per_m2": 0.78, "asymmetry": 0.0}}}, "structure": {"origin_choice": 2, "cell": {"a": 4.876, "c": 9.832}, "sites": [["Ba", "2c", 0.25, 0.25, 0.3284], ["Sr", "2a", 0.75, 0.25, 0], ["O", "2c", 0.25, 0.25, 0.0764], ["Te", "2c", 0.25, 0.25, 0.706]], "relaxed_in": "r²SCAN+rVV10", "starting_structure": "a calculated one from the Open Quantum Materials Database"}, "ground_state": {"method": "r²SCAN+rVV10", "program": "dft", "energy_above_hull_meV_per_atom": 46, "magnetic_order": "none"}, "notes_on_the_results": {"notes": ["By Löwdin's projections, O's p orbital along the axis of Vzz holds 1.68 electrons, and the two across it 1.66 each on average. These counts move charge from anions to cations, so they compare only between sites with like neighbours, and to about 0.03 electron. In our tests an imbalance of under 0.2 electron followed the gradient poorly."]}, "run_times": {"this_property": ["r²SCAN+rVV10 single point with electric field gradients (8 atoms, 192 k-points): 13 s on 4 vCPUs (AMD EPYC).", "r²SCAN+rVV10 single point (8 atoms, 192 k-points): 14 s on 4 vCPUs (AMD EPYC).", "Together these used 1.8 vCPU-minutes."]}}